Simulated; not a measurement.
{"formula": "YbIr2Si2", "space_group": "I4/mmm", "property": "band gap", "method": {"name": "HSE06, without phonons or spin–orbit coupling", "program": "dft", "known_error": "In our tests HSE06 closed several narrow gaps, of up to 0.3 eV, and an optical one of 0.75 eV. A zero can also be false where the real crystal has a lower symmetry."}, "notes": ["The remaining notes are on the crystal's structure and ground state.", "r²SCAN binds trivalent Yb too weakly, by about 0.6 eV for each Yb atom beyond its usual error, and divalent YbCl₂ by 0.4, in our tests against measurement. It also puts Yb's filled 4f levels too high, which narrows the gap of a compound of divalent Yb or closes it."], "caution": "Some of these results are doubtful; see the notes after them.", "values": {"band_gap_eV": 0.0}, "structure": {"cell": {"a": 4.064, "c": 9.895}, "sites": [["Yb", "2a", 0, 0, 0], ["Ir", "4d", 0, 0.5, 0.25], ["Si", "4e", 0, 0, 0.3767]], "relaxed_in": "r²SCAN", "starting_structure": "a calculated one from the Open Quantum Materials Database"}, "ground_state": {"method": "r²SCAN", "program": "dft", "energy_above_hull_meV_per_atom": 0, "band_gap_eV": 0.0, "band_gap_with_spin_orbit_eV": 0.0, "magnetic_order": "ferromagnetic", "kind_of_order_is_decided_in_this_method": false}, "notes_on_the_results": {"notes": ["Neither spin has a gap at the Fermi level in HSE06.", "The moments change markedly in HSE06: one on Yb is 0.00 μB, against 0.26 μB in r²SCAN.", "The remaining notes are on the crystal's structure and ground state.", "Learned potentials relaxed some other structures of this formula and put them higher, and DFT didn't calculate them, so one may still be lower.", "The magnetic order is undecided, since the lowest states are too close to rank with confidence. DFT often gives a metal weak moments that the real one lacks, so this one's may not be real.", "Spin–orbit coupling takes the ground state's density of states at the Fermi level from 0.62 to 1.07 per eV per atom. So large a change may come from a sharp peak, and is then unreliable.", "Spin–orbit coupling takes the ground state's largest spin moment from 0.26 to 0.16 μB."]}, "run_times": {"this_property": ["HSE06 single point with band energies (5 atoms, 243 k-points, bands at 8 k-points, spin-polarised): 4.1 min on 16 vCPUs (Intel Xeon)."]}}